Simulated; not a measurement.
{"material": "amorphous SiO₂/largely crystalline HfO₂ with an oxide layer of 50% Lu and 50% Pm", "family": "dipole layers between amorphous silica and largely crystalline hafnia", "design": {"dopant": "Lu", "codopant": "Pm", "share": 50}, "added_cations_1e14_per_cm2": {"Lu": 3.63, "Pm": 3.63}, "method": "Learned potentials made this structure. NEP89 quenched the two films, and PET-MAD relaxed them, and then, with every mass set to 25 u, melted the middle of the stack at 5000 K, held it at 3200 K for 4.5 ps, cooled it to 1400 K in 9 ps and then to 100 K, and relaxed it. r²SCAN in our DFT code at 500 eV (PAW, Γ point, dipole correction) then relaxed it for up to 12 steps, towards 0.12 eV/Å. Atoms tagged 0 stayed where the potentials put them, and those tagged 2 moved as one body. The undoped stacks' and crystalline oxides' values were calculated beforehand in our DFT code, with the same PAW files. A threshold shift is the vacuum step of a blank, which is the same stack with a layer of HfO₂, less this stack's. The learned potential is poor for open 4f shells, so it melted La in place of Pm, and only the DFT relaxation tells the two apart. There Pm is trivalent, with its 4f electrons held in the core, so their levels are left out of the gap.", "check_against_measurements": "This method missed its check: for six elements, differences between mean shifts were 0.32 V off, where 0.25 was allowed and predicting no change gives 0.44. That supports a large change's direction, and not its size. The other quantities are unchecked. No measured shift was compared for Lu. No measured shift was compared for Pm.", "limits": "There is no silicon channel, gate metal or fixed charge, and the layer was put at the interface by hand. The potentials have no explicit long-range electrostatics. PET-MAD's energies favour large dipoles more than r²SCAN's do, so it probably exaggerates differences between layers. The slab's free faces can set its gap. The melt's height is fixed by an assumed volume for each oxide, which the added thickness mostly repeats.", "note": "This is one small glass. Its step scatters from glass to glass by 0.6 to 1.2 V, depending on the layer, so only the mean of many is a prediction. A state's shares are as our DFT code divides it among the atoms, and another division would give other shares.", "caution": "Some of these results are doubtful; see the notes after them.", "zero_of_the_shifts": "The blank only adds HfO₂ to HfO₂, which should shift nothing, yet its vacuum step lies 0.26 ± 0.05 V from that of the stack with no layer, for an unknown cause. So the zero of these shifts is unsure by about that much, and those from the blank were mostly more negative than the measured ones.", "threshold_shift_of_all_cells_V": {"mean": -0.48, "standard_error": 0.073, "cells": 127, "mean_from_the_stack_with_no_layer": -0.215}, "r2SCAN": {"vacuum_step_hafnia_less_silica_eV": -2.489, "slab_gap_eV": 3.291, "highest_filled_state_shares": {"Si": 0.02, "O": 0.92, "Hf": 0.0, "Pm": 0.01, "Lu": 0.04}, "lowest_empty_state_shares": {"Si": 0.0, "O": 0.4, "Hf": 0.6, "Pm": 0.0, "Lu": 0.0}, "threshold_shift_V": 1.222, "largest_force_left_eV_per_angstrom": 0.165, "dopants": {"Lu": {"effective_coordination_number": 5.54, "oxygen_bond_angstrom": 2.206, "share_of_its_oxygens_on_Si": 0.52, "share_of_its_oxygens_on_Hf": 0.57}, "Pm": {"effective_coordination_number": 4.63, "oxygen_bond_angstrom": 2.334, "share_of_its_oxygens_on_Si": 0.41, "share_of_its_oxygens_on_Hf": 0.71}}, "Si_O_Si_bridges": 40, "oxygens_on_one_Si": 16, "O_O_bonds": 0}, "structure_from_the_learned_potentials": {"cell_angstrom": [10.5, 10.5, 29.0], "elements": "Si O Si O O O O O O Si O O Si O O O Si O O O Si O O O Si O O O O O Si O Si Si Si Si Si Si O O O O O Si Si O O O Si O O Si O Si Si O O Si O Si O O O O Si O O O O O Si O O O O Hf O O O O Hf O O Hf O Hf Hf O O O O O Hf O Hf O Hf O Hf Hf Hf O Hf O Hf O Hf O Hf O O Hf O O Hf O Hf O O O O O O Hf Hf Hf Hf O O O O Hf O O O O O O O O O Hf O O O O O Pm O O Lu Pm O O Lu Pm O Lu O O O O Lu Pm", "tags": "11010110011110111000000011111010111100011100100100101001100110111001000112222112122212121111211211121212221122211211221112111221122222221111221211111111111111111111", "positions_angstrom": [[8.545, 5.425, 16.622], [5.712, 0.184, 11.796], [9.562, 9.841, 6.4], [0.244, 2.251, 15.636], [8.583, 8.67, 5.792], [9.218, 6.14, 12.11], [4.036, 10.052, 9.877], [3.155, 3.699, 7.956], [9.185, 4.072, 5.696], [4.973, 4.832, 10.72], [1.36, 10.289, 9.545], [9.852, 1.255, 10.258], [8.306, 7.94, 9.422], [2.905, 9.26, 7.688], [1.386, 0.001, 14.129], [7.24, 1.934, 10.444], [2.672, 9.365, 9.276], [1.441, 1.63, 7.391], [7.373, 2.01, 5.875], [2.531, 6.176, 7.405], [7.741, 3.559, 6.327], [5.068, 5.57, 7.685], [2.299, 7.861, 5.465], [6.284, 1.317, 8.147], [10.331, 3.708, 15.032], [1.323, 2.918, 9.695], [9.431, 9.132, 9.648], [3.992, 4.763, 12.027], [7.319, 8.191, 10.691], [8.574, 0.166, 7.417], [6.344, 7.4, 11.704], [7.752, 3.458, 7.982], [1.659, 9.539, 12.89], [6.732, 2.64, 9.068], [6.681, 1.505, 11.914], [4.462, 9.746, 11.405], [7.122, 0.737, 6.89], [2.515, 6.272, 5.788], [0.587, 4.054, 7.411], [3.13, 9.972, 12.307], [7.866, 1.305, 13.022], [3.766, 5.558, 9.806], [2.121, 0.061, 5.487], [1.067, 1.28, 5.822], [9.771, 5.56, 10.701], [4.037, 5.784, 5.311], [10.129, 0.573, 5.488], [0.263, 9.933, 11.912], [3.575, 5.255, 8.24], [0.416, 9.106, 6.912], [5.862, 2.691, 12.666], [7.108, 8.424, 6.491], [1.198, 4.5, 14.604], [5.492, 5.781, 6.125], [1.964, 9.177, 6.362], [9.018, 6.482, 9.521], [6.13, 5.901, 11.088], [1.657, 3.068, 8.127], [7.347, 8.009, 8.051], [0.054, 2.696, 10.722], [2.449, 7.994, 10.024], [6.373, 9.893, 6.332], [3.494, 5.594, 15.533], [9.499, 3.94, 10.501], [10.44, 10.246, 10.29], [0.985, 2.749, 5.113], [1.237, 5.369, 5.24], [5.587, 3.669, 9.732], [6.233, 7.219, 5.859], [6.572, 4.59, 5.799], [0.334, 4.105, 5.81], [0.862, 5.708, 10.689], [8.157, 6.504, 15.511], [2.304, 8.078, 22.066], [0.541, 3.145, 23.881], [4.053, 6.965, 22.353], [5.798, 5.558, 21.867], [9.645, 3.647, 18.886], [7.632, 9.49, 19.893], [7.557, 0.338, 23.818], [5.939, 0.356, 19.797], [4.049, 3.149, 23.88], [0.547, 0.336, 23.824], [4.046, 1.714, 22.355], [8.976, 3.484, 14.214], [0.553, 6.962, 22.36], [0.733, 7.952, 18.483], [7.544, 3.148, 23.877], [0.593, 1.492, 20.108], [0.465, 6.438, 19.929], [9.33, 1.036, 17.989], [0.67, 7.29, 16.567], [9.295, 4.298, 23.454], [2.367, 1.194, 17.927], [5.71, 5.418, 19.781], [2.291, 0.301, 21.87], [9.038, 5.228, 19.79], [4.04, 1.051, 20.254], [8.553, 10.295, 16.423], [2.294, 4.297, 23.455], [2.223, 0.278, 19.707], [5.796, 2.829, 22.06], [1.72, 5.597, 16.369], [4.045, 5.589, 23.821], [0.542, 1.711, 22.353], [4.059, 8.397, 23.881], [9.38, 0.031, 19.763], [5.826, 6.609, 18.068], [5.798, 4.299, 23.449], [7.552, 8.398, 23.879], [5.803, 8.081, 22.058], [7.423, 8.06, 18.505], [10.028, 4.738, 16.336], [9.296, 5.558, 21.874], [2.513, 5.262, 19.674], [4.151, 4.209, 19.619], [9.306, 9.55, 23.45], [9.306, 8.079, 22.066], [5.881, 1.379, 18.111], [1.52, 7.92, 13.004], [4.319, 8.498, 16.292], [0.557, 8.394, 23.887], [8.716, 6.283, 18.038], [4.11, 7.863, 18.099], [6.95, 2.796, 14.5], [7.548, 1.714, 22.348], [5.805, 9.547, 23.45], [0.548, 9.414, 19.985], [5.374, 9.144, 18.927], [5.8, 0.305, 21.867], [7.544, 5.59, 23.827], [7.552, 6.964, 22.354], [4.049, 0.338, 23.823], [2.294, 2.826, 22.069], [9.301, 0.304, 21.863], [2.289, 5.553, 21.871], [1.758, 4.273, 17.988], [5.038, 1.983, 15.156], [4.006, 6.748, 20.196], [9.385, 8.932, 18.105], [0.547, 5.586, 23.832], [2.304, 9.547, 23.455], [7.254, 4.207, 19.645], [9.295, 2.832, 22.061], [9.264, 9.79, 14.717], [5.875, 4.511, 14.507], [7.658, 1.49, 20.209], [9.368, 7.561, 13.728], [7.492, 6.747, 20.238], [7.074, 9.049, 16.778], [10.085, 1.118, 13.604], [3.76, 3.612, 13.986], [7.661, 1.503, 15.978], [6.855, 7.466, 13.229], [7.687, 2.606, 18.149], [4.353, 0.472, 16.593], [7.493, 4.219, 16.728], [2.454, 6.605, 11.469], [2.497, 6.586, 18.149], [2.511, 9.082, 18.55], [0.514, 2.476, 12.247], [4.864, 8.158, 11.671], [0.63, 2.438, 17.84], [5.727, 6.655, 15.189]]}, "structure_after_r2SCAN": {"cell_angstrom": [10.5, 10.5, 29.0], "elements": "Si O Si O O O O O O Si O O Si O O O Si O O O Si O O O Si O O O O O Si O Si Si Si Si Si Si O O O O O Si Si O O O Si O O Si O Si Si O O Si O Si O O O O Si O O O O O Si O O O O Hf O O O O Hf O O Hf O Hf Hf O O O O O Hf O Hf O Hf O Hf Hf Hf O Hf O Hf O Hf O Hf O O Hf O O Hf O Hf O O O O O O Hf Hf Hf Hf O O O O Hf O O O O O O O O O Hf O O O O O Pm O O Lu Pm O O Lu Pm O Lu O O O O Lu Pm", "tags": "11010110011110111000000011111010111100011100100100101001100110111001000112222112122212121111211211121212221122211211221112111221122222221111221211111111111111111111", "positions_angstrom": [[8.43, 4.978, 16.209], [5.727, 0.044, 11.745], [9.562, 9.841, 6.4], [0.05, 2.016, 15.143], [8.583, 8.67, 5.792], [9.354, 6.078, 11.987], [4.036, 9.985, 9.874], [3.155, 3.699, 7.956], [9.185, 4.072, 5.696], [4.998, 4.792, 10.682], [1.389, 10.303, 9.494], [9.849, 1.139, 10.315], [8.344, 7.875, 9.364], [2.905, 9.26, 7.688], [1.41, -0.238, 14.123], [7.257, 1.884, 10.387], [2.667, 9.333, 9.267], [1.441, 1.63, 7.391], [7.373, 2.01, 5.875], [2.531, 6.176, 7.405], [7.741, 3.559, 6.327], [5.068, 5.57, 7.685], [2.299, 7.861, 5.465], [6.284, 1.317, 8.147], [10.239, 3.481, 14.477], [1.302, 2.841, 9.695], [9.495, 9.042, 9.586], [3.977, 4.704, 11.95], [7.375, 8.13, 10.636], [8.574, 0.166, 7.417], [6.41, 7.32, 11.625], [7.752, 3.458, 7.982], [1.702, 9.317, 12.869], [6.736, 2.63, 9.042], [6.661, 1.385, 11.808], [4.481, 9.601, 11.37], [7.122, 0.737, 6.89], [2.515, 6.272, 5.788], [0.587, 4.054, 7.411], [3.185, 9.766, 12.344], [7.838, 1.148, 12.9], [3.814, 5.587, 9.788], [2.121, 0.061, 5.487], [1.067, 1.28, 5.822], [9.8, 5.478, 10.56], [4.037, 5.784, 5.311], [10.129, 0.573, 5.488], [0.372, 9.774, 11.839], [3.575, 5.255, 8.24], [0.416, 9.106, 6.912], [5.806, 2.568, 12.532], [7.108, 8.424, 6.491], [1.162, 4.269, 14.196], [5.492, 5.781, 6.125], [1.964, 9.177, 6.362], [9.014, 6.398, 9.412], [6.195, 5.804, 11.065], [1.657, 3.068, 8.127], [7.347, 8.009, 8.051], [0.015, 2.624, 10.701], [2.387, 7.993, 10.055], [6.373, 9.893, 6.332], [3.381, 5.519, 15.346], [9.47, 3.858, 10.435], [10.487, 10.151, 10.235], [0.985, 2.749, 5.113], [1.237, 5.369, 5.24], [5.571, 3.625, 9.693], [6.233, 7.219, 5.859], [6.572, 4.59, 5.799], [0.334, 4.105, 5.81], [0.893, 5.569, 10.426], [8.022, 6.106, 15.173], [2.007, 7.556, 21.613], [0.244, 2.623, 23.428], [3.756, 6.443, 21.899], [5.501, 5.036, 21.414], [9.379, 3.179, 18.468], [7.37, 9.02, 19.458], [7.26, -0.184, 23.365], [5.628, -0.189, 19.325], [3.752, 2.627, 23.426], [0.25, -0.186, 23.37], [3.749, 1.192, 21.901], [8.766, 3.488, 13.857], [0.256, 6.44, 21.906], [0.458, 7.544, 18.071], [7.247, 2.626, 23.424], [0.288, 1.027, 19.686], [0.174, 6.005, 19.532], [9.077, 0.601, 17.538], [0.411, 6.964, 16.082], [8.998, 3.775, 23.001], [2.058, 0.831, 17.485], [5.401, 4.974, 19.291], [1.994, -0.221, 21.416], [8.745, 4.742, 19.355], [3.752, 0.563, 19.805], [8.206, 9.876, 16.038], [1.998, 3.775, 23.001], [1.93, -0.144, 19.24], [5.499, 2.307, 21.606], [1.54, 5.301, 15.987], [3.748, 5.066, 23.367], [0.246, 1.189, 21.899], [3.762, 7.875, 23.428], [9.105, -0.427, 19.307], [5.548, 6.155, 17.553], [5.501, 3.776, 22.995], [7.255, 7.875, 23.426], [5.506, 7.559, 21.604], [7.139, 7.576, 18.093], [9.951, 4.402, 15.916], [8.999, 5.035, 21.42], [2.239, 4.832, 19.243], [3.866, 3.755, 19.141], [9.009, 9.028, 22.997], [9.009, 7.557, 21.612], [5.571, 0.755, 17.614], [1.49, 7.713, 12.989], [4.13, 8.368, 15.86], [0.26, 7.872, 23.433], [8.515, 5.821, 17.64], [3.833, 7.469, 17.522], [6.874, 2.678, 14.327], [7.251, 1.191, 21.895], [5.508, 9.025, 22.996], [0.283, 8.962, 19.551], [5.146, 8.523, 18.57], [5.503, -0.217, 21.414], [7.247, 5.068, 23.373], [7.255, 6.442, 21.9], [3.752, -0.184, 23.369], [1.997, 2.303, 21.616], [9.004, -0.218, 21.409], [1.992, 5.031, 21.418], [1.543, 3.878, 17.542], [4.759, 1.87, 14.931], [3.728, 6.259, 19.764], [9.103, 8.511, 17.692], [0.25, 5.064, 23.378], [2.007, 9.025, 23.001], [6.947, 3.75, 19.154], [8.998, 2.31, 21.608], [9.172, 9.469, 14.455], [5.779, 4.421, 14.363], [7.339, 0.998, 19.746], [9.442, 7.258, 13.764], [7.19, 6.263, 19.793], [6.864, 8.437, 16.284], [10.016, 0.762, 13.352], [3.772, 3.593, 13.87], [7.393, 1.124, 15.627], [6.935, 7.409, 13.138], [7.371, 2.095, 17.741], [3.852, 0.242, 16.046], [7.437, 3.716, 16.302], [2.405, 6.46, 11.374], [2.175, 6.238, 17.784], [2.257, 8.692, 18.08], [0.395, 2.428, 12.268], [4.91, 8.023, 11.589], [0.342, 2.085, 17.329], [5.717, 6.586, 14.888]]}, "notes_on_the_results": {"known_limit": "Where our DFT code holds a lanthanide's 4f shell in the core, it uses pslibrary's PAW files with an added f projector. That projector was set by agreement with VASP, so a repeat in VASP isn't wholly independent. "}, "run_times": ["melt and quench of 2 cells with the learned potential PET-MAD, 64 runs (164 atoms): 2,799 to 5,466 s each on 4 vCPUs (AMD EPYC, Intel Xeon).", "r²SCAN relaxation in our DFT code, 128 runs (164 atoms): 192 to 1,588 s each on 16 vCPUs (AMD EPYC, Intel Xeon).", "HSE06 single point in our DFT code, 4 runs (164 atoms): 889 to 1,066 s each on 16 vCPUs (Intel Xeon)."]}